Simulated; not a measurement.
{"formula": "Ag2ZnZr2F14", "space_group": "C2/m", "property": "surface energy and band edges", "of": {"face": "(1 1 1)", "terminations": ["F, with F at 0.32 Å and Zr at 0.57 Å beneath it as cut", "AgF, with 2 F at 0.34 Å beneath it as cut"]}, "method": {"name": "r²SCAN on a slab", "program": "dft"}, "notes": ["The slab's two sides differ, so its energy and stress are their means, and any pair of numbers is in the order of the terminations.", "The slab is bare and stoichiometric. A learned potential (PET-OMat) chose its cut.", "The remaining notes are on the crystal's structure and ground state.", "r²SCAN can choose the wrong magnetic order, or give one to a crystal that really has none."], "caution": "Some of these results are doubtful; see the notes after them.", "values": {"mean_surface_energy_J_per_m2": null, "ionisation_energy_eV": null, "electron_affinity_eV": null}, "structure": {"cell": {"a": 9.021, "b": 6.643, "c": 9.157, "beta": 91}, "sites": [["Ag", "4i", 0.1915, 0, 0.3881], ["Zn", "2a", 0, 0, 0], ["Zr", "4i", 0.392, 0, 0.7946], ["F", "2b", 0, 0.5, 0], ["F", "2c", 0, 0, 0.5], ["F", "4i", 0.1926, 0, 0.8866], ["F", "4i", 0.4011, 0, 0.2871], ["F", "8j", 0.0847, 0.202, 0.1428], ["F", "8j", 0.1835, 0.32, 0.3796]], "relaxed_in": "r²SCAN", "starting_structure": "a calculated one from the Materials Project", "slab": {"atoms": 190, "thickness_A": 23.0, "surface_cell": {"a": 10.8, "b": 11.2, "gamma": 80.4}}}, "ground_state": {"method": "r²SCAN", "program": "dft", "energy_above_hull_meV_per_atom": 7, "magnetic_order": "antiferromagnetic"}, "notes_on_the_results": {"notes": ["As cut, the slab has an electric field inside, from a polar cut or from charge that passes between its sides, and it wasn't relaxed. Another termination of this face needn't have one. Such a field tilts a slab's levels, and makes its energy depend on its thickness. So its figures are unreliable, and none is given as a value.", "The cut breaks 5.0 Ag–F (2.12 to 2.13 Å), 3.4 Zr–F (2.07 to 2.10 Å) and 1.7 Zn–F (2.01 Å) bonds per nm², besides 5.0 Ag–F (2.67 to 2.78 Å) contacts, for the two new faces together.", "The remaining notes are on the crystal's structure and ground state.", "Without a U, the gap in r²SCAN of a compound with moments on an open d shell can be several times too narrow."], "on_the_method": {"known_error": "None applies, since it gives no value."}}, "run_times": {"this_property": ["The learned potential PET-OMat, first guess at the structure, which DFT may not use (38 atoms): 11 s on 4 vCPUs (AMD EPYC).", "The learned potential PET-OMat, screening and relaxations of candidate slabs, 6 runs: from 11 s (at most 96 atoms) to 10 min (at most 200 atoms, 9 faces) on 16 vCPUs, summing to 23 min.", "r²SCAN relaxation in a fixed cell, 9 runs (spin-polarised, cell with vacuum): from 2.0 min (76 atoms, 6 k-points, 10 steps) to 10 min (114 atoms, 28 k-points, 8 steps) on 16 vCPUs (AMD EPYC), summing to 53 min.", "r²SCAN relaxation in a fixed cell (114 atoms, 28 k-points, spin-polarised, cell with vacuum, 7 steps): 11 min on 32 vCPUs (AMD EPYC).", "r²SCAN single point, 17 runs (spin-polarised): from 24 s (38 atoms, 24 k-points) to 9.6 min (190 atoms, 12 k-points, cell with vacuum) on 16 vCPUs (AMD EPYC), summing to 59 min.", "r²SCAN single point, 6 runs (spin-polarised, cell with vacuum): from 5.2 min (114 atoms, 50 k-points) to 11 min (114 atoms, 40 k-points) on 32 vCPUs (AMD EPYC), summing to 53 min.", "r²SCAN single point with band energies, 3 runs (spin-polarised): from 17 s (38 atoms, 16 k-points, bands at 1 k-point) to 15 min (190 atoms, 12 k-points, bands at 14 k-points, cell with vacuum) on 16 vCPUs (AMD EPYC), summing to 27 min.", "r²SCAN single point with band energies (114 atoms, 50 k-points, bands at 22 k-points, spin-polarised, cell with vacuum): 6.1 min on 32 vCPUs (AMD EPYC).", "HSE06 single point with band energies (38 atoms, 16 k-points, bands at 3 k-points, spin-polarised): 96 s on 32 vCPUs (AMD EPYC).", "HSE06 single point, 3 runs (spin-polarised, cell with vacuum): from 2.8 h (114 atoms, 4 k-points) to 5.6 h (76 atoms, 8 k-points) on 32 vCPUs, summing to 14 h.", "HSE06 single point, with its SCF unconverged, 2 runs (76 atoms, 8 k-points, spin-polarised, cell with vacuum): 16 to 20 min each on 32 vCPUs (AMD EPYC).", "HSE06 single point, unfinished (76 atoms, 8 k-points, spin-polarised, cell with vacuum): 20 h on 32 vCPUs (AMD EPYC).", "r²SCAN single point, 6 runs (spin-polarised): from 26 s (38 atoms, 24 k-points) to 11 min (190 atoms, 9 k-points, cell with vacuum) on 16 vCPUs (AMD EPYC), summing to 27 min.", "r²SCAN relaxation in a fixed cell, 2 runs (spin-polarised, cell with vacuum): 4.1 min (114 atoms, 4 k-points, 9 steps) and 29 min (190 atoms, 6 k-points, 12 steps) on 16 vCPUs (AMD EPYC).", "r²SCAN single point with band energies (190 atoms, 9 k-points, bands at 14 k-points, spin-polarised, cell with vacuum): 15 min on 16 vCPUs (AMD EPYC).", "Together these used 1203 vCPU-hours.", "These runs were for 8 cuts of its faces together."]}}